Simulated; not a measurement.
{"formula": "Hf3Ni4Ge4", "space_group": "Immm", "property": "optical response and colour of a metal", "method": {"name": "r²SCAN", "program": "dft", "known_error": "In our tests on 21 metals, its reflectance near 633 nm missed the measured one by 4 percentage points in the median, but by 19 to 28 in copper, TiN and AuAl₂, and in an earlier test by 38 in VN."}, "notes": ["The spectrum is that of independent particles, without local fields or spin–orbit coupling. The free electrons' damping isn't calculated, but taken as 0.1 eV. The transitions between bands are smeared by 0.1 eV, and their lifetimes, which would smooth peaks and dips, are left out.", "A reflectance is a flat surface's at normal incidence, and the colour is that of its mirror reflection in daylight. They and ε are means over polarisations. The film is free-standing and has that mean ε, and the sunlight is AM1.5G. The sphere is far smaller than the wavelength, and a value for a range is a mean over photon energy.", "The lowest plasmon is taken as the first energy at which ε₁ rises through zero with an ε₂ under 2, or under 5 if that zero is sharp. The strongest peak of energy loss can lie far higher. Over 8 eV ε₁ often grazes zero, so the plasmon can be many eV wide, and another zero could have counted. Its energy hasn't been tested against measurement."], "values": {"unscreened_plasma_energy_of_free_electrons_eV": 2.23, "least_unscreened_plasma_energy_over_polarisations_eV": 1.39, "polarisation_of_plasmon_and_onset": "along a", "lowest_plasmon_eV": 18.89, "interband_onset_eV": null, "reflectance_percent": {"450 nm": 47, "550 nm": 48, "633 nm": 49, "650 nm": 49}, "permittivity_at_633_nm": {"ε1": 7.1, "ε2": 20}, "interband_ε2": {"0.5 eV": 43, "0.75 eV": 32, "1 eV": 28, "1.25 eV": 29, "1.5 eV": 26, "2 eV": 20, "3 eV": 15, "5 eV": 12}, "colour_CIELAB": {"L*": 75, "a*": -1, "b*": 2, "C*": 2}, "sunlight_absorbed_by_an_opaque_piece_percent": 48, "daylight_through_a_10_nm_film_percent": 23, "width_of_hyperbolic_range_eV": 0.0, "absorption_of_a_small_sphere_in_water_um2_per_um3": {"400 to 700 nm": 12, "700 to 1350 nm": 4.5}, "mean_interband_ε2_from_800_to_2500_nm": 31}, "structure": {"cell": {"a": 3.89, "b": 6.471, "c": 12.825}, "sites": [["Hf", "2a", 0, 0, 0], ["Hf", "4j", 0.5, 0, 0.3718], ["Ni", "8l", 0, 0.3001, 0.3228], ["Ge", "4h", 0, 0.2001, 0.5], ["Ge", "4i", 0, 0, 0.2132]], "relaxed_in": "r²SCAN", "starting_structure": "a calculated one from the Materials Project"}, "ground_state": {"method": "r²SCAN", "program": "dft", "energy_above_hull_meV_per_atom": 17, "magnetic_order": "none"}, "notes_on_the_results": {"notes": ["The free electrons' plasma energy is 2.23 eV (2.8 along a, 2.3 along b and 1.4 along c). The plasmon is given for light polarised along a, where the crystal conducts best. That polarisation's ε₁ first rises through zero at 0.41 eV, but with an ε₂ of 46 that is too damped to count as a plasmon. The lowest zero that is sharp, or has little loss, is the plasmon at 18.89 eV.", "For light polarised along a, the ε₂ of the transitions between bands is already over 1 at 0.3 eV, the lowest energy that is looked at, so no onset is given. A clear window, in which it stays under 1 just above the plasmon, is looked for only where the plasmon lies under 5 eV.", "The absorption of a small sphere of it in water has no strong, clear peak between 0.5 and 5 eV, but rises to 37 μm² per μm³ by 5 eV. The sphere's plasmon needs ε₁ near −3.5 and a small ε₂.", "From 5.23 eV to 5.96 eV, ε₁ is negative for one polarisation and positive for another, and that is the widest of several such stretches. But to count as hyperbolic it has to be larger in size than ε₂ in both, and no such range is 0.05 eV wide. Within that stretch it comes nearest at 5.40 eV, where ε is −1.4 + 12i along a, 0.50 + 11i along b and 1.1 + 10i along c."]}, "run_times": {"this_property": ["r²SCAN single point with independent-particle optics (11 atoms, 432 k-points, 85 empty bands): 37 min on 4 vCPUs (AMD EPYC)."]}}